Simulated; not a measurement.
{"material": "amorphous Si₈₈P₁₂ oxide", "family": "silicate glasses and oxynitrides", "design": {"base": "Si", "second": "P", "second_percent": 12, "third": null, "third_percent": 0, "fourth": null, "fourth_percent": 0, "nitrogen": 0}, "nominal_atomic_percent": {"O": 67.32, "P": 3.92, "Si": 28.76}, "method": "One cell of this glass, which learned potentials quenched from the melt and DFT then relaxed. One cell's values scatter about the glass's. Springs kept the hot anions from pairing. So fast a quench leaves more disorder than a real glass has, and the composition may really crystallise or unmix. VASP then calculated the cells in r²SCAN+rVV10 at one k-point, without spin. A cell counts as relaxed if no force is over 0.15 eV/Å. A learned potential proposes how the ions follow a strain or a field, and directions in which it slides are pinned. That can leave one cell's modulus a fifth too high. The moduli are Voigt's averages, an upper bound. Neighbours are counted within 1.32 times the cation's usual distance to its three nearest anions, and their means are over the cations. The mean bond length averages each kind of bond's median. The formation energy is from the elements' crystals and molecules, whose runs had their own cutoff and k-meshes, with no correction. The electrons' responses are plain r²SCAN's. The spectrum is of independent electrons on a finer mesh, with the empty bands raised by HSE06's shift. Tauc's line is fitted where α is 30,000 to 200,000 per cm, and no gap is given where it ends well below the cells' lowest transitions. The index is at 633 nm, from ε∞ in a finite field, with that spectrum's dispersion.", "check_against_measurements": {"summary": "Against measurements on dense films and bulk glasses of oxides and oxynitrides, this method's mean error, and its root-mean-square error in a change, were: density 1% low and 5% (45 cases); Young's modulus 18% low and 21% (29 cases); index 1% high and 3% (34 cases); dielectric constant κ 3% low and 37% (76 cases); Tauc gap 13% low and 23% (31 cases, and 1 with no value). Over amorphous materials of all sorts, they were 1% high and 2% for 50 bond lengths, and 1% high and 13% for 53 coordination numbers. No formation energy or thermal conductivity was compared.", "properties": {"density": {"bar": "met", "least_change_taken_as_resolved": "12%"}, "Young's modulus": {"bar": "missed, with an error in a change of 21% (23% among films), against a bar of 11% and 64% for predicting no change", "least_change_taken_as_resolved": "26%"}, "refractive index": {"bar": "missed, with an error in a change of 4.1% among films, against a bar of 3.5% and 19% for predicting no change", "least_change_taken_as_resolved": "7%"}, "dielectric constant κ": {"bar": "missed, with an error in a change of 37% (45% among films), against a bar of 15% and 90% for predicting no change", "least_change_taken_as_resolved": "57%"}, "Tauc gap": {"bar": "missed, with an error in a change of 23%, against a bar of 9% and 39% for predicting no change", "least_change_taken_as_resolved": "26%"}, "mean bond length": {"bar": "missed, with an error in a change of 2.7% among films, against a bar of 2% and 22% for predicting no change", "least_change_taken_as_resolved": "4%"}, "mean coordination number": {"bar": "missed, with an error in a change of 13% (15% among films), against a bar of 10% and 69% for predicting no change", "least_change_taken_as_resolved": "17%"}}}, "atoms_in_the_cell": {"O": 68, "P": 4, "Si": 29}, "density_g_per_cm3": 2.215, "youngs_modulus_gpa": 59.799, "mean_coordination": 3.97, "mean_bond_length_angstrom": 1.611, "formation_energy_ev_per_atom": -2.861, "static_dielectric_constant": 3.734, "refractive_index": 1.462, "tauc_gap_ev": 6.45, "bulk_modulus_gpa": 38.127, "shear_modulus_gpa": 24.14, "electronic_dielectric_constant": 2.115, "hse06_gap_between_levels_at_gamma_ev": 6.083, "failures": [], "structure_from_the_learned_potential": {"cubic_cell_side_angstrom": 11.522, "positions_angstrom": {"O": [[0.508, 8.661, 4.089], [4.478, 2.301, 0.96], [10.658, 2.711, 1.27], [9.033, 5.52, 10.661], [5.756, 0.521, 2.414], [4.347, 5.948, 8.917], [6.601, 9.075, 11.23], [1.964, 4.71, 9.716], [6.199, 8.585, 7.695], [3.13, 0.311, 1.909], [8.454, 7.899, 9.784], [5.474, 3.924, 7.69], [6.813, 2.249, 6.149], [8.349, 0.387, 1.658], [5.017, 11.478, 11.492], [6.81, 5.194, 0.408], [4.659, 9.111, 1.482], [8.346, 7.391, 0.811], [1.039, 10.352, 2.293], [4.439, 2.885, 5.438], [4.096, 9.086, 10.38], [4.564, 4.387, 10.911], [5.007, 6.977, 11.494], [1.735, 9.492, 11.296], [1.447, 2.609, 8.208], [7.001, 5.755, 8.982], [10.882, 1.109, 7.664], [7.214, 2.706, 2.313], [2.587, 4.474, 6.344], [11.252, 3.421, 4.383], [9.405, 6.211, 8.035], [0.945, 1.258, 3.205], [0.156, 5.25, 7.085], [9.734, 5.438, 5.493], [10.133, 0.806, 11.183], [4.965, 7.329, 3.308], [1.547, 9.298, 6.374], [6.346, 11.203, 6.32], [4.117, 5.216, 4.393], [5.853, 6.286, 6.704], [8.696, 2.059, 8.58], [10.888, 7.698, 6.366], [2.437, 7.232, 10.347], [3.179, 9.452, 3.746], [2.933, 2.4, 10.367], [7.546, 0.415, 10.706], [0.882, 0.913, 0.626], [2.166, 6.597, 7.889], [8.787, 4.949, 1.9], [8.65, 3.571, 4.163], [1.14, 1.691, 5.763], [2.225, 9.202, 8.826], [5.764, 11.126, 8.968], [9.775, 3.005, 6.496], [7.625, 0.7, 4.145], [4.68, 1.357, 7.456], [2.297, 3.311, 3.992], [7.137, 7.953, 5.29], [4.566, 5.204, 1.832], [9.025, 9.919, 11.522], [8.85, 0.672, 6.42], [2.388, 7.858, 2.217], [1.599, 6.763, 5.422], [1.694, 0.022, 7.739], [5.558, 2.05, 10.092], [0.275, 2.635, 10.512], [3.937, 10.349, 7.146], [6.623, 5.116, 3.423]], "P": [[9.48, 1.747, 7.394], [6.433, 7.726, 6.539], [2.545, 8.819, 10.299], [11.192, 1.842, 0.229]], "Si": [[5.191, 11.326, 7.473], [8.147, 8.59, 11.229], [3.35, 3.966, 5.006], [8.77, 0.008, 0.139], [0.738, 8.14, 5.591], [5.236, 5.45, 0.393], [7.257, 1.104, 2.623], [1.64, 3.109, 9.724], [1.522, 0.336, 2.011], [10.388, 6.194, 6.765], [2.373, 10.11, 7.488], [6.0, 0.489, 10.292], [8.312, 5.767, 0.59], [4.572, 0.724, 1.343], [7.373, 0.789, 5.721], [8.489, 6.329, 9.35], [3.894, 8.383, 2.709], [5.125, 5.709, 3.26], [0.99, 2.409, 4.314], [0.935, 1.37, 7.32], [9.887, 3.866, 5.114], [4.393, 2.785, 10.945], [2.764, 6.053, 9.272], [5.66, 5.447, 8.15], [7.804, 4.102, 2.905], [1.676, 9.099, 3.062], [5.359, 2.629, 6.731], [1.642, 5.723, 6.656], [5.115, 8.585, 0.027]]}}, "structure_relaxed_by_dft": {"cubic_cell_side_angstrom": 11.496, "positions_angstrom": {"O": [[0.492, 8.632, 4.064], [4.473, 2.305, 0.957], [10.654, 2.707, 1.277], [9.02, 5.491, 10.645], [5.749, 0.517, 2.411], [4.333, 5.956, 8.895], [6.594, 9.076, 11.204], [1.957, 4.708, 9.69], [6.182, 8.552, 7.685], [3.127, 0.304, 1.902], [8.432, 7.874, 9.765], [5.428, 3.905, 7.686], [6.8, 2.234, 6.163], [8.346, 0.385, 1.658], [5.007, 11.456, 11.459], [6.797, 5.188, 0.432], [4.653, 9.113, 1.483], [8.33, 7.379, 0.818], [1.023, 10.325, 2.271], [4.437, 2.873, 5.411], [4.072, 9.081, 10.361], [4.565, 4.389, 10.878], [5.005, 6.978, 11.46], [1.713, 9.479, 11.275], [1.454, 2.607, 8.181], [6.976, 5.731, 8.981], [10.864, 1.106, 7.651], [7.193, 2.7, 2.296], [2.579, 4.452, 6.333], [11.217, 3.411, 4.365], [9.359, 6.191, 8.009], [0.943, 1.249, 3.191], [0.149, 5.231, 7.085], [9.708, 5.418, 5.477], [10.121, 0.817, 11.157], [4.961, 7.333, 3.318], [1.545, 9.259, 6.348], [6.328, 11.16, 6.292], [4.106, 5.22, 4.395], [5.857, 6.262, 6.691], [8.691, 2.058, 8.581], [10.855, 7.675, 6.353], [2.421, 7.23, 10.327], [3.154, 9.444, 3.74], [2.931, 2.396, 10.338], [7.538, 0.419, 10.68], [0.892, 0.922, 0.61], [2.158, 6.597, 7.86], [8.781, 4.935, 1.912], [8.605, 3.543, 4.17], [1.139, 1.692, 5.74], [2.201, 9.188, 8.814], [5.763, 11.094, 8.941], [9.757, 2.984, 6.486], [7.623, 0.707, 4.14], [4.65, 1.333, 7.43], [2.29, 3.313, 3.968], [7.131, 7.931, 5.28], [4.541, 5.217, 1.83], [9.027, 9.9, 11.489], [8.832, 0.661, 6.43], [2.392, 7.838, 2.201], [1.58, 6.729, 5.394], [1.7, 0.018, 7.706], [5.554, 2.052, 10.058], [0.275, 2.639, 10.487], [3.931, 10.289, 7.126], [6.604, 5.107, 3.418]], "P": [[9.463, 1.739, 7.393], [6.429, 7.702, 6.527], [2.527, 8.81, 10.28], [11.175, 1.847, 0.225]], "Si": [[5.175, 11.278, 7.449], [8.137, 8.576, 11.206], [3.344, 3.957, 4.99], [8.762, 0.012, 0.135], [0.724, 8.111, 5.566], [5.224, 5.453, 0.394], [7.251, 1.1, 2.617], [1.639, 3.108, 9.697], [1.518, 0.331, 1.995], [10.354, 6.172, 6.752], [2.364, 10.072, 7.465], [5.995, 0.491, 10.26], [8.306, 5.752, 0.602], [4.566, 0.725, 1.339], [7.361, 0.778, 5.716], [8.465, 6.303, 9.338], [3.89, 8.38, 2.709], [5.111, 5.712, 3.26], [0.985, 2.408, 4.291], [0.939, 1.366, 7.296], [9.854, 3.844, 5.104], [4.39, 2.787, 10.914], [2.752, 6.054, 9.248], [5.642, 5.429, 8.137], [7.783, 4.09, 2.904], [1.66, 9.072, 3.04], [5.334, 2.612, 6.722], [1.633, 5.702, 6.641], [5.106, 8.587, 0.025]]}}, "run_times": ["melt and quench on the learned potential PET-MAD-S 1.6 (with VASP's single points, to correct its pressure), 6 runs (101 atoms): 4,545 to 4,754 s each on 4 vCPUs (AMD EPYC).", "r²SCAN+rVV10 relaxation in VASP, 6 runs (101 atoms): 216 to 509 s each on 16 vCPUs (AMD EPYC, Intel Xeon).", "r²SCAN response to a field in VASP, 4 runs (101 atoms): 629 to 1,829 s each on 16 vCPUs (AMD EPYC, Intel Xeon).", "r²SCAN response to a field in VASP (again, by damped steps, as the Born charges had missed their sum rule), 2 runs (101 atoms): 1,678 to 2,145 s each on 16 vCPUs (AMD EPYC).", "r²SCAN+rVV10 force constants in VASP, 4 runs (101 atoms): 578 to 682 s each on 16 vCPUs (AMD EPYC).", "r²SCAN+rVV10 elastic constants in VASP, 6 runs (101 atoms): 649 to 1,135 s each on 16 vCPUs (AMD EPYC, Intel Xeon).", "HSE06 levels in VASP, 4 runs (101 atoms): 145 to 204 s each on 16 vCPUs (AMD EPYC).", "r²SCAN optical spectrum in VASP, 4 runs (101 atoms): 343 to 603 s each on 16 vCPUs (AMD EPYC, Intel Xeon)."]}